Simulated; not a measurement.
{"formula": "Sm4Co3Ga16", "space_group": "P4/mmm", "property": "relaxed structure and formation energy", "method": {"name": "r²SCAN", "program": "our DFT code", "known_error": "On compounds of trivalent lanthanides with 4f in the core in our tests, it missed measured volumes by 1.5% and five formation enthalpies by 0.1 eV per atom on average. Its competing phases and elements may have used any of our builds. Put on one zero, their energies agreed within 0.13 meV per atom in nine of ten, but about one magnetic run in fifty ended in another state."}, "notes": ["A learned potential took the relaxation's first steps, and DFT finished it. No distortion of lower symmetry was looked for, except any that an order of spins or orbitals brings, so the crystal may be unstable against one.", "The hull is built from a list of measured and predicted phases of these elements, in the same method. Most of those were relaxed by a learned potential and then loosely by DFT, which in a few left the potential's cell as it was.", "The states at the Fermi level are averaged over about 0.1 eV.", "A label such as Co1 counts that element's sites, in the structure's order.", "Our list of phases has no other structure of this formula, so none was compared.", "Sm is calculated as trivalent, with its 4f electrons held in the core, so their moment and levels are left out. Its PAW file is pslibrary's, regenerated with an added f projector that was set by agreement with VASP.", "Holding 4f in the core leaves false steps in formation energy from one lanthanide to the next. The energy above the hull mostly cancels these steps. r²SCAN puts the magnetic metals Cr, Fe and Co too low in energy beside many of their compounds, so one that has been made can seem unstable, most of all where that element is among its competing phases. In our tests, the formation energies of CoSb, Co₂P, Zr₂Co, HfCo₂, FeGe, FeSi and Cr₃Si lay about 0.1 to 0.2 eV per atom above measured ones, but those of Pt's alloys with Cr or Fe (CrPt₃, FePt, FePt₃ and Fe₃Pt) lay about as far below. A frozen 4f shell overstates the lanthanides' contraction."], "structure": {"cell": {"a": 6.026, "c": 11.132}, "sites": [["Sm", "4i", 0, 0.5, 0.196], ["Co", "1a", 0, 0, 0], ["Co", "2e", 0, 0.5, 0.5], ["Ga", "2g", 0, 0, 0.2196], ["Ga", "2h", 0.5, 0.5, 0.1916], ["Ga", "4j", 0.281, 0.281, 0], ["Ga", "8r", 0.2488, 0.2488, 0.3869]], "relaxed_in": "r²SCAN", "before_relaxation": {"source": "a measured one from the Crystallography Open Database", "space_group": "P4/mmm", "cell": {"a": 6.062, "c": 11.15}, "sites": [["Sm", "4i", 0, 0.5, 0.1946], ["Co", "1a", 0, 0, 0], ["Co", "2e", 0, 0.5, 0.5], ["Ga", "2g", 0, 0, 0.2199], ["Ga", "2h", 0.5, 0.5, 0.1953], ["Ga", "4j", 0.2813, 0.2813, 0], ["Ga", "8r", 0.2497, 0.2497, 0.3855]]}}, "values": {"formation_energy_eV_per_atom": -0.521, "energy_above_hull_meV_per_atom": 0, "band_gap_eV": 0.0, "states_at_fermi_level_per_eV_per_atom": 0.17, "unenhanced_sommerfeld_coefficient_mJ_per_K2_per_mol_of_atoms": 0.39, "density_g_per_cm3": 7.78, "volume_Å3_per_atom": 17.57, "magnetic_order_without_4f_moments": "none", "dimensions_of_bonding": 3, "is_polar": false, "nearest_neighbours_Å": {"Co–Ga": 2.39, "Ga–Ga": 2.52, "Sm–Ga": 3.01}, "neighbours": {"Sm": "12 Ga (6 at 3.01, 2 at 3.02 and 4 at 3.06 Å)", "Co1": "6 Ga (4 at 2.39 and 2 at 2.44 Å) [octahedron]", "Co2": "8 Ga at 2.47 Å [cube]", "Ga1 and Ga3": "1 Co at 2.39 to 2.44 Å, 4 Ga at 2.64 to 2.83 Å and 4 Sm at 3.02 to 3.06 Å", "Ga2": "8 Ga (4 at 2.83 and 4 at 3.05 Å) and 4 Sm at 3.01 Å [cuboctahedron]", "Ga4": "2 Co at 2.47 Å, 7 Ga (1 at 2.52 and 6 at 2.82 to 3.05 Å) and 2 Sm at 3.01 Å"}, "shortest_distances_of_other_pairs_Å": {"Sm–Co": 3.38}, "lowest_mixture_of_other_formulas": [{"formula": "Sm2Ga5", "space_group": "C2/m", "share_of_atoms": 0.609, "formation_energy_eV_per_atom": -0.718, "structure_is_by_analogy": true}, {"formula": "CoGa2", "space_group": "P4/mmm", "share_of_atoms": 0.391, "formation_energy_eV_per_atom": -0.204, "structure_is_by_analogy": true}], "energy_above_that_mixture_meV_per_atom": -4}, "measured": ["Measured at an unlisted temperature: a = 6.062 Å and c = 11.150 Å (Jia et al., Inorganic Chemistry, 2007; COD 4308096). The relaxed volume is 1.3% smaller. In the measured cell, the relaxed fractional coordinates put every atom within 0.05 Å of its measured place.", "Measured: volume 17.81 Å³/atom (293 K, diffraction)."], "notes_on_the_results": {"notes": ["The formation energy is relative to rhombohedral Sm, ferromagnetic fcc Co (lower in r²SCAN than its usual form) and α-Ga.", "The relaxed crystal is itself among the listed phases, one from the Materials Project, and the Materials Project or the COD lists a sample in its space group.", "No lower state came from starting with parallel or opposed spins."]}, "run_times": {"relaxation_and_ground_state": ["The learned potential PET-OMat, first guess at the structure, which DFT may not use (23 atoms): 10 s on 4 vCPUs (AMD EPYC).", "Our DFT code, r²SCAN single point, 10 runs: from 16 s (23 atoms, 32 k-points, spin-polarised) to 3.6 min (46 atoms, 50 k-points, spin-polarised, light settings) on 4 vCPUs, summing to 11 min.", "Our DFT code, r²SCAN single point (23 atoms, 216 k-points): 15 s on 16 vCPUs (Intel Xeon 6975P-C).", "Our DFT code, r²SCAN relaxation (23 atoms, 100 k-points, 5 steps): 44 s on 4 vCPUs (Intel Xeon 6975P-C).", "Our DFT code, r²SCAN single point with band energies (23 atoms, 128 k-points, bands at 65 k-points): 69 s on 4 vCPUs (Intel Xeon 6975P-C).", "Together these used 57 vCPU-minutes."]}}